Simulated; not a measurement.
{"formula": "Hf2NiIr3Si4", "space_group": "P-4m2", "property": "electric field gradients and quadrupole couplings", "method": {"name": "r²SCAN", "program": "our DFT code", "known_error": "These runs use's own PAW data, which differ from the ground state's."}, "notes": ["The gradients are for atoms at rest. Vzz is the tensor's principal value of largest size. A coupling is the size of eQVzz/h, for the isotope's tabulated quadrupole moment Q (Stone, IAEA, INDC(NDS)-0833, 2021). A site's number counts its element's sites in the structure's order.", "Spin–orbit coupling is left out, which can move the gradients at and beside Hf and Ir. In our tests it moved some heavy elements' by next to nothing, and Bi's in Bi₂Se₃ by over half."], "caution": "Some of these results are doubtful; see the notes after them.", "structure": {"cell": {"a": 3.778, "c": 10.551}, "sites": [["Hf", "2g", 0, 0.5, 0.2236], ["Ni", "1a", 0, 0, 0], ["Ir", "1b", 0.5, 0.5, 0], ["Ir", "2g", 0, 0.5, 0.6412], ["Si", "1c", 0.5, 0.5, 0.5], ["Si", "1d", 0, 0, 0.5], ["Si", "2g", 0, 0.5, 0.8633]], "relaxed_in": "r²SCAN", "starting_structure": "a calculated one from the Alexandria database"}, "values": {"sites": {"Hf": {"Vzz_1e21_V_per_m2": 13.4, "asymmetry": 0.06, "isotope": "177Hf", "quadrupole_coupling_size_MHz": 1089, "highest_NQR_line_MHz": 233}, "Ni": {"Vzz_1e21_V_per_m2": -2.4, "asymmetry": 0.0, "isotope": "61Ni", "quadrupole_coupling_size_MHz": 9.39, "highest_NQR_line_MHz": 4.69}, "Ir1": {"Vzz_1e21_V_per_m2": -16.9, "asymmetry": 0.0, "Vzz_axis": "along c", "isotope": "191Ir", "quadrupole_coupling_size_MHz": 333, "highest_NQR_line_MHz": 166}, "Ir2": {"Vzz_1e21_V_per_m2": -16.7, "asymmetry": 0.08, "Vzz_axis": "along c (towards a neighbouring Si)", "isotope": "191Ir", "quadrupole_coupling_size_MHz": 330, "highest_NQR_line_MHz": 165}, "Si1": {"Vzz_1e21_V_per_m2": -1.17, "asymmetry": 0.0}, "Si2": {"Vzz_1e21_V_per_m2": -1.26, "asymmetry": 0.0}, "Si3": {"Vzz_1e21_V_per_m2": 1.89, "asymmetry": 0.85}}}, "ground_state": {"method": "r²SCAN", "program": "our DFT code", "energy_above_hull_meV_per_atom": 81, "magnetic_order": "none"}, "notes_on_the_results": {"notes": ["By Löwdin's projections in our DFT code, Ir1's d orbitals hold 8.09 electrons, and dxy + dx²−y² − (dxz + dyz)/2 − dz² is +0.03, with z along the axis of Vzz; Ir2's d orbitals hold 8.15 electrons, and dxy + dx²−y² − (dxz + dyz)/2 − dz² is +0.08, with z along the axis of Vzz. These counts move charge from anions to cations, so they compare only between sites with like neighbours, and to about 0.03 electron. A positive imbalance makes Vzz more positive, but uneven p orbitals, which aren't counted, often outweigh it.", "The gradient at Ir1 and Ir2 is less sure than the known error says.", "The gradient at Ni is less sure than the known error says. In our repeats of gradients over 0.3 × 10²¹ V/m² that passed our other checks, our DFT code's and VASP's sizes differed by over a quarter at 17 of 48 sites of Ni, against 4% of the sites of most other elements.", "At Hf, Ni, Si1, Si2 and Si3, a coarser mesh of k-points may change the gradient by up to a quarter, or by 0.04 × 10²¹ V/m² where it is small.", "Where the asymmetry is near 1, Vzz's sign and axis say little."]}, "run_times": {"this_property": ["Our DFT code, r²SCAN single point with electric field gradients (10 atoms, 2,560 k-points): 2.3 min on 4 vCPUs (Intel Xeon).", "Our DFT code, r²SCAN single point with electric field gradients on a coarser k-mesh as a check (10 atoms, 1,200 k-points): 2.2 min on 4 vCPUs (Intel Xeon).", "Our DFT code, r²SCAN single point (10 atoms, 588 k-points): 41 s on 4 vCPUs (AMD EPYC).", "Together these used 21 vCPU-minutes."]}}